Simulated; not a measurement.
{"formula": "CuMgGeO4", "space_group": "Imma", "property": "magnetic ground state among collinear orders", "method": {"name": "r²SCAN+U (U = 3 eV on Cu)", "program": "dft", "known_error": "It can choose the wrong order, or give one to a crystal that really has none, and on three antiferromagnets of divalent Cu in our tests, r²SCAN with a U made the strongest coupling 1.3 to 1.9 times the measured one. Its competing phases and elements may have used one too. Put on one zero, their energies agreed within 0.13 meV per atom in nine of ten, but about one magnetic run in fifty ended in another state."}, "notes": ["The moments are spins alone, and a site's is that within a sphere whose radius is about 0.4 of its atom's shortest bond.", "A label such as O1 counts that element's sites, in the structure's order.", "In our tests on ten oxides and oxychlorides of divalent Cu, the gap in r²SCAN with a U missed measured ones by 0.4 eV on average, and was from 1.0 too narrow to 0.4 too wide."], "caution": "Some of these results are doubtful; see the notes after them.", "values": {"magnetic_order": "antiferromagnetic", "kind_of_order_is_decided_in_this_method": false, "net_moment_μB_per_formula_unit": 0.0, "site_moments_μB": {"Cu": [0.71, -0.71], "O1": [0.14, -0.14]}, "list_of_orders": [{"order": "the ground state's order (spins opposed in none of the Cu–Cu pairs at 2.86 Å, half at 5.29 Å and half at 5.72 Å)", "energy_meV_per_magnetic_atom": -0.5}, {"order": "parallel spins", "energy_meV_per_magnetic_atom": 0}, {"order": "spins opposed in none of the Cu–Cu pairs at 2.86 Å, all at 5.29 Å and none at 5.72 Å", "energy_meV_per_magnetic_atom": 1.0}, {"order": "spins opposed in half of the Cu–Cu pairs at 2.86 Å, half at 5.29 Å and all at 5.72 Å", "energy_meV_per_magnetic_atom": 2.8}, {"order": "spins opposed in all of the Cu–Cu pairs at 2.86 Å, half at 5.29 Å and half at 5.72 Å", "energy_meV_per_magnetic_atom": 12.2}]}, "structure": {"cell": {"a": 5.713, "b": 5.722, "c": 8.909}, "sites": [["Cu", "4c", 0.25, 0.25, 0.25], ["Mg", "4e", 0, 0.25, 0.6459], ["Ge", "4a", 0, 0, 0], ["O", "8h", 0, 0.0179, 0.2131], ["O", "8i", 0.2235, 0.25, 0.9902]], "relaxed_in": "r²SCAN+U (U = 3 eV on Cu)", "starting_structure": "a calculated one from the Alexandria database"}, "ground_state": {"method": "r²SCAN+U", "program": "dft", "energy_above_hull_meV_per_atom": 49}, "notes_on_the_results": {"notes": ["By their coarse meshes of k-points, the list's energies can be several meV off.", "The magnetic order is undecided, since the lowest states are too close to rank with confidence. One of them has a net moment of 1.0 μB per formula unit, and the values are for another. Spins are parallel out to 2.86 Å, and opposed in half of the Cu–Cu pairs at 5.29 Å and in half at 5.72 Å. The spins form alternating (011) layers, 4.8 Å apart.", "This is the lowest state found from nine collinear starts. The list's distances and energies, per Cu, are from rougher runs with fewer k-points, on the structure relaxed from parallel spins. With the full k-points, and relaxed only where that promised a gain, this state lies 0.5 meV per Cu below parallel spins. Relaxing this order promised next to no gain, so its structure is the one to which the parallel start relaxed. The gap depends on the order: in r²SCAN+U and on the same k-points, another state, with a net moment of 1.0 μB per formula unit, has a gap that is 0.15 eV narrower. The list leaves out further states, from +3.7 up.", "The electrons with a U may settle in several states, and this is the lowest that a search found in this cell."]}}